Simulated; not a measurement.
{"material": "Mn₃Si on 3C-SiC(110)", "family": "contacts to silicon carbide", "design": {"semiconductor": "3C-SiC", "face": "(110)", "contact": "Mn3Si"}, "method": "Our DFT code. The contact is strained by up to 7% to fit the semiconductor's face, in up to eight orientations. For each, the learned potential PET-MAD searches where the two crystals end and how their outer atoms lie. Cells are ranked by its interface energy plus its energy for straining 1 nm of the contact. The lowest four, of those within 0.4 J/m² of the lowest, are relaxed in r²SCAN with PAW at 480 eV. Each alternates semiconductor and contact, with no vacuum and two interfaces, which are searched separately. Unless the face is polar, its barrier is the mean of the two. The electrostatic potential in the semiconductor's middle places the bulk's HSE06 band edges against r²SCAN's Fermi level, and the result is the mean over the cells. A cell's k-mesh is shifted to leave out the zone's centre and its other high-symmetry points, so that r²SCAN's narrow gap holds the Fermi level back less. VASP supplied the edges' small steps from the k-mesh to the true extrema, and the valence edge's rise by spin–orbit coupling.", "check_against_measurements": {"summary": "This method failed its comparison with measurements on such contacts. Against 8 published barriers of cleanly laid or reacted contacts on bare 6H-SiC, it was 0.39 eV off (root mean square), and 0.18 eV too high on average. Seven more, on oxygen-covered 3C-SiC, were 0.71 eV too low. Over all 15, the difference between two contacts was 0.51 eV off, which is worse than the 0.41 eV of predicting none, and had the right sign in only 12 of 23 pairs that differ by 0.2 eV or more. Most compounds, and interface energies, are unchecked. The calculated gaps are 0.11 to 0.14 eV under the measured ones in Hara's thesis (Kyoto University). So these values are this method's, and aren't known to be a real contact's.", "properties": {}}, "no_result": "1 of its 1 cells gave no result, as their electrons didn't reach self-consistency, their distances or energies were impossible, or their runs were lost.", "run_times": ["structure search with the learned potential PET-MAD, 2 runs (160 to 164 atoms): 760 to 917 s each on 16 vCPUs (AMD EPYC)."]}